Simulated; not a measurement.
{"formula": "Mg6RhAu2", "space_group": "P-3m1", "property": "relaxed structure and formation energy", "method": {"name": "r²SCAN", "program": "dft", "known_error": "On alloys and other crystals with few anions or none in our tests, it missed measured formation enthalpies by 0.05 eV per atom and volumes by 1.5% on average. Its competing phases and elements may have used any of our builds. Put on one zero, their energies agreed within 0.13 meV per atom in nine of ten, but about one magnetic run in fifty ended in another state."}, "notes": ["A learned potential took the relaxation's first steps, and DFT finished it. No distortion of lower symmetry was looked for, except any that an order of spins or orbitals brings, so the crystal may be unstable against one.", "The values with spin–orbit coupling rest on a further run, with no atom moved. All the others leave it out.", "The hull is built from a list of measured and predicted phases of these elements, in the same method. Most of those were relaxed by a learned potential and then loosely by DFT, which in a few left the potential's cell as it was.", "In our tests the cohesive energies of 22 transition metals missed by 0.4 eV per atom on average, and a compound carries its elements' errors in proportion.", "The states at the Fermi level are averaged over about 0.1 eV.", "A label such as Mg1 counts that element's sites, in the structure's order.", "The formation energy is relative to hcp Mg, fcc Rh and fcc Au.", "Our list of phases has no other structure of this formula, so none was compared."], "values": {"formation_energy_eV_per_atom": -0.4, "energy_above_hull_meV_per_atom": 84, "cohesive_energy_eV_per_atom": 2.91, "band_gap_eV": 0.0, "states_at_fermi_level_per_eV_per_atom": 0.33, "unenhanced_sommerfeld_coefficient_mJ_per_K2_per_mol_of_atoms": 0.79, "density_g_per_cm3": 6.65, "volume_Å3_per_atom": 17.82, "magnetic_order": "none", "formation_energy_with_spin_orbit_eV_per_atom": -0.409, "band_gap_with_spin_orbit_eV": 0.0, "states_at_fermi_level_with_spin_orbit_per_eV_per_atom": 0.34, "dimensions_of_bonding": 3, "is_polar": false, "nearest_neighbours_Å": {"Mg–Rh": 2.57, "Mg–Au": 2.72}, "neighbours": {"Mg1": "1 Rh at 2.57 Å, 3 Au at 2.72 Å and 6 Mg (3 at 2.93 and 3 at 3.25 Å)", "Mg2": "3 Rh at 2.77 Å, 4 Au (1 at 2.80 and 3 at 2.99 Å) and 7 Mg (4 at 3.05 and 3 at 3.25 Å)", "Mg3": "4 Au (1 at 2.77 and 3 at 3.17 Å) and 7 Mg (3 at 2.88, 3 at 2.93 and 1 at 3.05 Å)", "Rh": "8 Mg (2 at 2.57 and 6 at 2.77 Å) [cube]", "Au": "11 Mg at 2.72 to 3.17 Å"}, "shortest_distances_of_other_pairs_Å": {"Rh–Au": 3.39}, "lowest_mixture_of_other_formulas": [{"formula": "Mg2Au", "space_group": "Pnma", "share_of_atoms": 0.667, "formation_energy_eV_per_atom": -0.512}, {"formula": "Mg2Rh", "space_group": "I4/mmm", "share_of_atoms": 0.333, "formation_energy_eV_per_atom": -0.429, "structure_is_from": "the Materials Project"}], "energy_above_that_mixture_meV_per_atom": 84}, "structure": {"cell": {"a": 4.637, "c": 8.617}, "sites": [["Mg", "2c", 0, 0, 0.2987], ["Mg", "2d", "1/3", "2/3", 0.0847], ["Mg", "2d", "1/3", "2/3", 0.4382], ["Rh", "1a", 0, 0, 0], ["Au", "2d", "1/3", "2/3", 0.7595]], "relaxed_in": "r²SCAN", "before_relaxation": {"source": "a calculated one from the Alexandria database", "space_group": "P-3m1", "cell": {"a": 4.676, "c": 8.679}, "sites": [["Mg", "2c", 0, 0, 0.301], ["Mg", "2d", "1/3", "2/3", 0.0861], ["Mg", "2d", "1/3", "2/3", 0.4399], ["Rh", "1a", 0, 0, 0], ["Au", "2d", "1/3", "2/3", 0.7619]]}}, "notes_on_the_results": {"notes": ["No lower state came from starting with parallel or opposed spins."]}, "run_times": {"relaxation_and_ground_state": ["The learned potential PET-MAD, first guess at the structure, which DFT may not use (9 atoms): 16 s on 4 vCPUs (AMD EPYC).", "r²SCAN single point, 7 runs (9 atoms): from 7 s (243 k-points, light settings) to 17 s (75 k-points, spin-polarised) on 4 vCPUs (Intel Xeon), summing to 92 s.", "r²SCAN single point, 3 runs (18 atoms, 128 k-points, spin-polarised, light settings): 6 to 18 s each on 16 vCPUs, summing to 37 s.", "r²SCAN relaxation (9 atoms, 288 k-points, 5 steps): 7 s on 16 vCPUs (AMD EPYC).", "r²SCAN single point with band energies (9 atoms, 375 k-points, bands at 161 k-points): 6 s on 16 vCPUs (AMD EPYC).", "r²SCAN single point with density of states (9 atoms, 196 k-points, 1,568-point k-mesh for the density of states): 6 s on 16 vCPUs (AMD EPYC).", "r²SCAN+SOC single point with density of states (9 atoms, 196 k-points, 1,568-point k-mesh for the density of states): 17 s on 16 vCPUs (AMD EPYC).", "Together these used 27 vCPU-minutes."]}}